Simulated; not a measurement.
{"formula": "Ba2Zn15Ga2", "space_group": "R-3m", "property": "orbital make-up of the electronic states", "method": {"name": "r²SCAN, with Löwdin's projections of the states", "program": "our DFT code", "known_error": "In our tests on 61 crystals, our DFT code and VASP agreed within 0.05 eV on a centre and 1 point on a share nine times in ten, but another choice of orbitals often changes a share by 10 to 60% of itself, and typically moves a centre by 0.1 eV, or by 0.3 for an early metal's d and 0.7 for a metal's p."}, "notes": ["Our DFT code projects the states on free atoms' orbitals, made orthogonal by Löwdin's method, and our own script averages over energy, so counts and shares are approximate.", "A shell's centre is the mean energy of the middle 80% of its filled states, over all its element's atoms, and its marks are the means around their 10% and 90% points. Its count includes its share of the bonds, so a formally empty shell has one too.", "In our tests against measurement (in arXiv:1505.05245 and arXiv:2007.11150), r²SCAN put the d states of Zn and Cd 1.6 to 3.2 eV too high.", "Energies are from the Fermi level, and states are counted down to −17 eV. A shell may have gaps between its marks, so its centre is a mean and needn't be a level. Weight in a distant band can pull a mark far out, and the centre too.", "Densities of states are of both spins, and are converged to about 5%, except beside narrow peaks and in dips. Those at the Fermi level are averaged over about 0.1 eV, so beside a steep edge they take in its tail.", "The empty d shell of Ba is projected on for the shares, and not for the counts.", "The d shell of Ba is wide enough to take in part of the neighbours' states, so its weight at the Fermi level can be too high.", "These states are calculated without spin–orbit coupling, which would split Ba 5p."], "caution": "Some of these results are doubtful; see the notes after them.", "structure": {"cell": {"a": 9.301, "c": 13.364}, "sites": [["Ba", "6c", 0, 0, 0.339], ["Zn", "9d", 0.5, 0, 0.5], ["Zn", "18f", 0.2885, 0, 0], ["Zn", "18h", 0.1662, 0.8338, 0.4934], ["Ga", "6c", 0, 0, 0.0971]], "relaxed_in": "r²SCAN", "starting_structure": "a calculated one from the Alexandria database"}, "values": {"filled_shells": {"Ba 5p": {"electrons_per_atom": 6.0, "centre_eV": -13.25, "lower_mark_eV": -13.4, "upper_mark_eV": -12.2}, "Zn 3d": {"electrons_per_atom": 10.0, "centre_eV": -7.64, "lower_mark_eV": -8.2, "upper_mark_eV": -7.2}, "Ga 4s": {"electrons_per_atom": 1.5, "centre_eV": -6.34, "lower_mark_eV": -10.0, "upper_mark_eV": -2.3}, "Ga 4p": {"electrons_per_atom": 3.3, "centre_eV": -3.6, "lower_mark_eV": -8.4, "upper_mark_eV": -0.7}}, "states_at_the_fermi_level_per_eV_per_atom": 0.17, "mean_states_per_eV_per_atom_in_ranges_from_the_fermi_level": {"−1.5 to 0 eV": 0.34, "−0.3 to 0 eV": 0.22, "0 to 0.3 eV": 0.19, "0 to 1.5 eV": 0.26}, "shares_at_the_fermi_level_percent": {"Ba 5d": 26, "Ga 4p": 10, "Zn 3d": 2, "Ga 4s": 1, "the rest": 60}, "states_at_the_fermi_level_per_eV_per_atom_of_its_element": {"Ba 5d": 0.43, "Zn 3d": 0.004, "Ga 4s": 0.019, "Ga 4p": 0.17}}, "ground_state": {"method": "r²SCAN", "program": "our DFT code", "energy_above_hull_meV_per_atom": 93, "magnetic_order": "none"}, "notes_on_the_results": {"notes": ["Within 1.5 eV of the Fermi level the density of states, per eV and atom and averaged over about 0.1 eV, is highest (0.43) at −1.15 eV. Within 1.5 eV of the Fermi level it is lowest (0.16) at −0.05 eV.", "The rest of the states lies in shells that aren't named, such as most elements' outer s, or in no orbital, as between the atoms. At the Fermi level it is so large that the named shells are a poor description. Most metals' empty p shells aren't projected on, so their neighbours' counts and shares take in part of that weight."]}, "run_times": {"this_property": ["Our DFT code, r²SCAN single point with density of states, 2 runs (19 atoms, 5×5×5 k-mesh, 10×10×10 k-mesh for the density of states): 24 to 69 s each on 16 vCPUs.", "Of these, the runs added for the analysis of the shells (methods run: r²SCAN) used 18 vCPU-minutes.", "Of these, the runs added for the analysis of the Fermi level (methods run: r²SCAN) used 6.4 vCPU-minutes.", "A calculation may also rest on runs that weren't added for it."]}}